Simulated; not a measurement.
{"formula": "Cu2CdGeTeS3", "space_group": "Cm", "property": "effective masses", "method": {"name": "r²SCAN without spin–orbit coupling or phonons, as the bare bands' conductivity masses, averaged over each edge's carriers at 300 K", "program": "The DFT code and BoltzTraP2 26.3.1"}, "notes": ["A carrier's mass is the harmonic mean over directions.", "The distance to the next band is the least at one k-point, among the states within 0.1 eV of the edge.", "Spin–orbit coupling on its heavy atoms can change the masses markedly.", "The remaining notes are on the crystal's structure and ground state.", "r²SCAN puts Cu's and Ag's filled d levels too high, so such a compound's gap is typically 0.6 to 1.1 eV too narrow, and can close."], "caution": "Some of these results are doubtful; see the notes after them.", "values": {"electron_mass_mₑ": 0.13, "electron_masses_by_direction_mₑ": {"at 3° from the normal to the ab plane": 0.12, "along b": 0.14, "at 3° from a": 0.15}, "electron_density_of_states_mass_mₑ": 0.12, "effective_density_of_conduction_states_at_300_K_per_cm3": 1.1e+18, "conduction_bottom_at": "Γ", "distance_to_the_next_conduction_band_eV": 1.42, "hole_mass_mₑ": 0.74, "hole_masses_by_direction_mₑ": {"along b": 0.34, "at 7° from the normal to the ab plane": 1.1, "at 7° from a": 5.1}, "hole_density_of_states_mass_mₑ": 1.4, "effective_density_of_valence_states_at_300_K_per_cm3": 4.3e+19, "valence_top_at": "Γ", "distance_to_the_next_valence_band_eV": 0.03}, "structure": {"cell": {"a": 8.033, "b": 7.992, "c": 6.672, "beta": 125.58}, "sites": [["Cu", "4b", 0, 0.2234, 0], ["Cd", "2a", 0.4881, 0, 0.4547], ["Ge", "2a", 0.9656, 0, 0.4669], ["Te", "2a", 0.3575, 0, 0.7596], ["S", "2a", 0.8784, 0, 0.7346], ["S", "4b", 0.3474, 0.2754, 0.2073]], "relaxed_in": "r²SCAN", "starting_structure": "a calculated one from the Open Quantum Materials Database"}, "ground_state": {"method": "r²SCAN", "program": "dft", "energy_above_hull_meV_per_atom": 41, "magnetic_order": "none"}, "notes_on_the_results": {"notes": ["The gap of these bands, 0.50 eV, is well under HSE06's with spin–orbit coupling, 1.16, so a light band's mass is probably too light."], "on_the_method": {"known_error": "These bands' gap is far from HSE06's, which our tests don't cover, and a light band's mass can then be off by a factor of two or more."}}, "run_times": {"this_property": ["r²SCAN single point with band energies, 2 runs (8 atoms, 128 k-points): 13 s (bands at 1 k-point) and 20 s (bands at 86 k-points) on 4 vCPUs (AMD EPYC).", "r²SCAN single point with band energies, 4 runs (8 atoms, 128 k-points): from 12 s (bands at 256 k-points) to 20 s (bands at 320 k-points) on 16 vCPUs (AMD EPYC), summing to 61 s.", "BoltzTraP2, band interpolation and Boltzmann transport (8 atoms, 4 bands, 598 irreducible k-points): 6 s on 4 vCPUs (AMD EPYC).", "Together these used 19 vCPU-minutes."]}}